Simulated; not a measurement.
{"formula": "ZrSb4O12", "space_group": "I4/mmm", "property": "orbital make-up of the electronic states", "method": {"name": "r²SCAN, with Löwdin's projections of the states", "program": "our DFT code", "known_error": "In our tests on 61 crystals, our DFT code and VASP agreed within 0.05 eV on a centre and 1 point on a share nine times in ten, but another choice of orbitals often changes a share by 10 to 60% of itself, and typically moves a centre by 0.1 eV, or by 0.3 for an early metal's d and 0.7 for a metal's p."}, "notes": ["Our DFT code projects the states on free atoms' orbitals, made orthogonal by Löwdin's method, and our own script averages over energy, so counts and shares are approximate.", "A shell's centre is the mean energy of the middle 80% of its filled states, over all its element's atoms, and its marks are the means around their 10% and 90% points. Its count includes its share of the bonds, so a formally empty shell has one too.", "What a shell has below the lowest energy that is counted, as in the 2s bands of N, O and F, is left out, so its count can be short.", "Energies are from the valence-band top, and states are counted down to −12 eV, or −17 for Sb 5s. A shell may have gaps between its marks, so its centre is a mean and needn't be a level. Weight in a distant band can pull a mark far out, and the centre too.", "The shares of the highest filled and the lowest empty state are means over any states that are degenerate with them. Those within 0.3 eV can differ, since a flatter band nearby can outweigh that state.", "The rest of the states lies in shells that aren't named, such as most elements' outer s, or in no orbital, as between the atoms. Most metals' empty p shells aren't projected on, so their neighbours' counts and shares take in part of that weight.", "These states are calculated without spin–orbit coupling, which would split Sb 5p.", "The remaining notes are on the crystal's structure and ground state.", "The gap in r²SCAN is typically 20 to 30% too narrow, by our tests."], "values": {"filled_shells": {"Zr 4d": {"electrons_per_atom": 1.6, "centre_eV": -3.65, "lower_mark_eV": -5.8, "upper_mark_eV": -2.1}, "Sb 5s": {"electrons_per_atom": 0.6, "centre_eV": -8.39, "lower_mark_eV": -10.3, "upper_mark_eV": -4.3}, "Sb 5p": {"electrons_per_atom": 1.0, "centre_eV": -5.03, "lower_mark_eV": -7.7, "upper_mark_eV": -2.3}, "O 2p": {"electrons_per_atom": 5.0, "centre_eV": -2.45, "lower_mark_eV": -6.3, "upper_mark_eV": -0.4}}, "shares_within_0.3_eV_of_the_valence_band_top_percent": {"O 2p": 98, "the rest": 1}, "shares_within_0.3_eV_of_the_conduction_band_bottom_percent": {"Sb 5s": 39, "O 2p": 35, "Zr 4d": 7, "Sb 5p": 1, "the rest": 18}, "shares_of_the_highest_filled_state_percent": {"O 2p": 99, "the rest": 1}, "shares_of_the_lowest_empty_state_percent": {"Sb 5s": 39, "O 2p": 35, "Zr 4d": 7, "the rest": 20}}, "structure": {"cell": {"a": 7.705, "c": 7.358}, "sites": [["Zr", "2a", 0, 0, 0], ["Sb", "8f", 0.25, 0.25, 0.25], ["O", "8h", 0.3035, 0.3035, 0], ["O", "16n", 0, 0.2344, 0.1803]], "relaxed_in": "r²SCAN", "starting_structure": "a calculated one from the Alexandria database"}, "ground_state": {"method": "r²SCAN", "program": "our DFT code", "energy_above_hull_meV_per_atom": 74, "magnetic_order": "none"}, "run_times": {"this_property": ["Our DFT code, r²SCAN single point with density of states (17 atoms, 5×5×5 k-mesh, 11×11×11 k-mesh for the density of states): 16 s on 16 vCPUs (AMD EPYC)."]}}